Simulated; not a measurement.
{"series": "Quadrupole couplings: perfect cells of amorphous In–Ga–Zn oxides in which Zn is 5/6 of the cations", "what_changes": "how much of the rest is Ga, in place of In, and the rate of cooling where the members' names differ in it", "about": "These values are gathered from the members' own records, and the series may have further members that aren't given here. A pair of members is compared in the methods that have both. The methods disagree on it if two put it in opposite orders, each by more than any stated margin, and it's otherwise too close to tell if one is within that margin. Signs are counted likewise. A percentage is null where the mean size is within the margin. Agreement between methods doesn't show that they're right.", "quantities": [{"quantity": "the mean over a film of the mean size of ¹⁷O's C_Q over a cell's atoms, in MHz", "methods_and_checks": ["Plane-wave PAW DFT in VASP 6.6.1, with the potentials In_d, Ga_d_GW, Zn, O and H, at 450 eV, in a periodic amorphous cell of about 72 metal atoms, made self-consistent at the one k-point (¼, ¼, ¼). Each run begins with a rough one in PBEsol, which in a charged cell gives a BRMIX warning, as it starts from neutral atoms. Every run is a single point at a structure that r²SCAN relaxed in our DFT code, in a cell that a learned potential had quenched. r²SCAN and LAK are meta-GGAs, and HSE06 is a screened hybrid. A quadrupole coupling, as NMR sees it, is C_Q = eQV_zz/h, where V_zz is the largest principal value in size of the electric field gradient at the nucleus, with the atoms at rest and no spin. η is that tensor's asymmetry, from 0 to 1, and near 1 the sign of C_Q means little. Q is 2.85783 for ²H, −25.58 for ¹⁷O, 772 for ¹¹⁵In, 107 for ⁷¹Ga and 122 for ⁶⁷Zn, in mb (Pyykkö, Mol. Phys. 116, 1328, 2018), the last good to 8%. The cores are frozen, so their polarisation is left out. Semicore r²SCAN frees the s and p shells under the metals' d shells, with their _sv_GW potentials at 520 eV. In, Ga and Zn count as bonded to O within 2.65, 2.35 and 2.5 Å, and to H within 2.45, 2.2 and 2.25, and H to O within 1.3. Against PySCF's r²SCAN with all electrons in 11 small molecules, the gradients at In, Ga and Zn were on average 10 to 12% too small with the usual potentials, and 2 to 4% with semicore ones, which free the next s and p shells. With either they were about 4% too small at O, and 3% too large at H. In four cells of amorphous InGaZnO₄, semicore potentials raised In's by 10%, Ga's by 9% and Zn's by 4%. No value here is corrected for that. In five defects' cells with the usual potentials, a cutoff of 600 eV or four k-points moved an element's in r²SCAN by under 1% on average. No larger cell was tried, and no second code has repeated a film. Against seven measured couplings of Zn, Ga and O in crystalline oxides and hydroxides, r²SCAN's median miss was 20%, which misses our bar of 15%, LAK's 20% and HSE06's 18%. r²SCAN's were 20 to 26% too small at three Ga, 43% at the one Zn, and up to 17% too large at three O. With semicore potentials, which we tried afterwards, its median miss was 18%. We found none at In or H, or in a film. The methods share their atoms, so they can agree on a difference that is only the sample's scatter."], "members": [{"member": "In:Ga:Zn = 1:0:5, cooled at 30 K/ps", "note": "Over 6 values, with a standard error of about 0.03.", "r²SCAN": 2.42, "LAK": 2.3, "HSE06": 2.51, "semicore r²SCAN": 2.41}, {"member": "In:Ga:Zn = 0:1:5, cooled at 30 K/ps", "note": "Over 7 values, with a standard error of about 0.03.", "r²SCAN": 3.01, "LAK": 2.84, "HSE06": 3.12, "semicore r²SCAN": 3.01}], "agreement": {"margin": 0.05, "all methods": {"on_each_member's_sign": {"agree": 2, "disagree": 0}, "on_each_pair's_order": {"agree": 1, "disagree": 0}}, "LAK against r²SCAN": {"on_each_member's_sign": {"agree": 2, "disagree": 0}, "on_each_pair's_order": {"agree": 1, "disagree": 0}, "mean_difference": -0.145, "mean_absolute_difference_as_percent_of_the_mean_size": 5.3, "mean_absolute_difference_in_changes_between_members_as_percent_of_their_mean_size": 8.5}, "HSE06 against r²SCAN": {"on_each_member's_sign": {"agree": 2, "disagree": 0}, "on_each_pair's_order": {"agree": 1, "disagree": 0}, "mean_difference": 0.1, "mean_absolute_difference_as_percent_of_the_mean_size": 3.7, "mean_absolute_difference_in_changes_between_members_as_percent_of_their_mean_size": 3.4}, "semicore r²SCAN against r²SCAN": {"on_each_member's_sign": {"agree": 2, "disagree": 0}, "on_each_pair's_order": {"agree": 1, "disagree": 0}, "mean_difference": -0.005, "mean_absolute_difference_as_percent_of_the_mean_size": 0.2, "mean_absolute_difference_in_changes_between_members_as_percent_of_their_mean_size": 1.7}}}, {"quantity": "the mean over a film of the mean size of ⁶⁷Zn's C_Q over a cell's atoms, in MHz", "methods_and_checks": ["Plane-wave PAW DFT in VASP 6.6.1, with the potentials In_d, Ga_d_GW, Zn, O and H, at 450 eV, in a periodic amorphous cell of about 72 metal atoms, made self-consistent at the one k-point (¼, ¼, ¼). Each run begins with a rough one in PBEsol, which in a charged cell gives a BRMIX warning, as it starts from neutral atoms. Every run is a single point at a structure that r²SCAN relaxed in our DFT code, in a cell that a learned potential had quenched. r²SCAN and LAK are meta-GGAs, and HSE06 is a screened hybrid. A quadrupole coupling, as NMR sees it, is C_Q = eQV_zz/h, where V_zz is the largest principal value in size of the electric field gradient at the nucleus, with the atoms at rest and no spin. η is that tensor's asymmetry, from 0 to 1, and near 1 the sign of C_Q means little. Q is 2.85783 for ²H, −25.58 for ¹⁷O, 772 for ¹¹⁵In, 107 for ⁷¹Ga and 122 for ⁶⁷Zn, in mb (Pyykkö, Mol. Phys. 116, 1328, 2018), the last good to 8%. The cores are frozen, so their polarisation is left out. Semicore r²SCAN frees the s and p shells under the metals' d shells, with their _sv_GW potentials at 520 eV. In, Ga and Zn count as bonded to O within 2.65, 2.35 and 2.5 Å, and to H within 2.45, 2.2 and 2.25, and H to O within 1.3. Against PySCF's r²SCAN with all electrons in 11 small molecules, the gradients at In, Ga and Zn were on average 10 to 12% too small with the usual potentials, and 2 to 4% with semicore ones, which free the next s and p shells. With either they were about 4% too small at O, and 3% too large at H. In four cells of amorphous InGaZnO₄, semicore potentials raised In's by 10%, Ga's by 9% and Zn's by 4%. No value here is corrected for that. In five defects' cells with the usual potentials, a cutoff of 600 eV or four k-points moved an element's in r²SCAN by under 1% on average. No larger cell was tried, and no second code has repeated a film. Against seven measured couplings of Zn, Ga and O in crystalline oxides and hydroxides, r²SCAN's median miss was 20%, which misses our bar of 15%, LAK's 20% and HSE06's 18%. r²SCAN's were 20 to 26% too small at three Ga, 43% at the one Zn, and up to 17% too large at three O. With semicore potentials, which we tried afterwards, its median miss was 18%. We found none at In or H, or in a film. The methods share their atoms, so they can agree on a difference that is only the sample's scatter."], "members": [{"member": "In:Ga:Zn = 1:0:5, cooled at 30 K/ps", "note": "Over 6 values, with a standard error of about 0.3.", "r²SCAN": 19.9, "LAK": 20.3, "HSE06": 20.5, "semicore r²SCAN": 20.7}, {"member": "In:Ga:Zn = 0:1:5, cooled at 30 K/ps", "note": "Over 7 values, with a standard error of about 0.3.", "r²SCAN": 22.3, "LAK": 22.6, "HSE06": 22.8, "semicore r²SCAN": 23.0}], "agreement": {"margin": 0.4, "all methods": {"on_each_member's_sign": {"agree": 2, "disagree": 0}, "on_each_pair's_order": {"agree": 1, "disagree": 0}}, "LAK against r²SCAN": {"on_each_member's_sign": {"agree": 2, "disagree": 0}, "on_each_pair's_order": {"agree": 1, "disagree": 0}, "mean_difference": 0.35, "mean_absolute_difference_as_percent_of_the_mean_size": 1.7, "mean_absolute_difference_in_changes_between_members_as_percent_of_their_mean_size": 4.2}, "HSE06 against r²SCAN": {"on_each_member's_sign": {"agree": 2, "disagree": 0}, "on_each_pair's_order": {"agree": 1, "disagree": 0}, "mean_difference": 0.55, "mean_absolute_difference_as_percent_of_the_mean_size": 2.6, "mean_absolute_difference_in_changes_between_members_as_percent_of_their_mean_size": 4.2}, "semicore r²SCAN against r²SCAN": {"on_each_member's_sign": {"agree": 2, "disagree": 0}, "on_each_pair's_order": {"agree": 1, "disagree": 0}, "mean_difference": 0.75, "mean_absolute_difference_as_percent_of_the_mean_size": 3.6, "mean_absolute_difference_in_changes_between_members_as_percent_of_their_mean_size": 4.2}}}]}